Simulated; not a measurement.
{"formula": "BaGeP2", "space_group": "I-42d", "property": "lattice thermal conductivity", "of": {"temperature_K": 600}, "method": {"name": "the phonons' Boltzmann equation with three-phonon, four-phonon and isotope scattering, and wave-like tunnelling between branches, on forces from r²SCAN+rVV10", "program": "The DFT code, phono3py 4.13 and FourPhonon 1.3, with our own scripts for the force constants", "known_error": "In our test of r²SCAN near 300 K on 7 crystals with such strongly damped phonons, it was typically a factor of 1.4 from the measured value, and mostly too low."}, "notes": ["The crystal is taken as perfectly ordered, and any mixing of its elements on one kind of site, as in a solid solution, would usually lower the conductivity, and greatly if their masses differ widely.", "The conductivity is a mean over directions, for the perfect lattice as it is at 0 K, whether or not that survives to this temperature.", "The force constants were fitted to the forces in 140 randomly displaced supercells, with Born charges found by perturbation theory with r²SCAN.", "The strongest bonds set the cubic forces' share, which says little of a loosely held atom.", "The carriers' medians are weighted by the heat that each mode carries, and that of the free path needn't be the product of the other two. These medians follow whichever modes still carry the heat, so more scattering can raise them.", "Branches are counted from the lowest at each wavevector.", "The phonons' mesh has 1,458 wavevectors, and a listed mode's share of the heat is that of all its equivalent wavevectors together. The modes nearest Γ also stand for the longer waves that the mesh misses, so their shares, and those of the lowest frequencies, depend on the mesh. The four-phonon rates are sampled at random, so the lifetime and share of a mode that is scattered mostly that way can be far off.", "Tunnelling between branches is in the conductivity, and is left out of the shares of the heat and of the medians.", "Wavevectors q are in the reciprocal axes of the conventional cell."], "caution": "Some of these results are doubtful; see the notes after them.", "values": {"conductivity_W_per_m_K": 0.88, "conductivity_by_axis_W_per_m_K": {"a": 1.0, "b": 1.0, "c": 0.63}, "isotopically_pure_conductivity_W_per_m_K": 0.88, "conductivity_in_100_nm_grains_W_per_m_K": 0.74, "conductivity_by_axis_within_one_100_nm_grain_W_per_m_K": {"a": 0.84, "b": 0.84, "c": 0.54}, "frequency_below_which_heat_is_carried_in_100_nm_grains_cm-1": {"50%": 47, "90%": 145}, "percent_of_heat_by_the_lowest_three_branches_in_100_nm_grains": 64, "lattice_thermal_diffusivity_mm2_per_s": 0.55, "isochoric_heat_capacity_MJ_per_m3_K": 1.58, "heat_carriers": {"median_free_path_nm": 10, "median_speed_km_per_s": 2.3, "median_lifetime_ps": 4.4, "percent_of_heat_capacity_that_carries_half_the_heat": 0.7}, "frequency_below_which_heat_is_carried_cm-1": {"50%": 40, "90%": 124}, "percent_of_heat_by_frequency_cm-1": {"0 to 20": 14, "20 to 40": 35, "40 to 60": 20, "60 to 80": 6, "80 to 100": 5, "100 to 120": 9, "120 to 140": 3, "140 to 160": 2, "160 to 180": 2, "over 180": 5}, "percent_of_heat_by_branch": {"1": 17, "2": 22, "3": 32, "4": 2, "5": 2, "6": 2, "7 to 24": 23}, "modes_that_carry_the_most_heat": [{"branch": 3, "at": "q = (1/9, 0, 0)", "equivalent_wavevectors": 4, "frequency_cm-1": 26, "speed_km_per_s": 5.0, "lifetime_ps": 24, "percent_of_heat": 9.3}, {"branch": 3, "at": "q = (1/9, 0, 1/9)", "equivalent_wavevectors": 8, "frequency_cm-1": 31, "speed_km_per_s": 4.5, "lifetime_ps": 13, "percent_of_heat": 6.4}, {"branch": 3, "at": "q = (1/9, 1/9, 1/9)", "equivalent_wavevectors": 8, "frequency_cm-1": 41, "speed_km_per_s": 4.5, "lifetime_ps": 5.8, "percent_of_heat": 2.7}, {"branch": 3, "at": "q = (0, 0, 1/9)", "equivalent_wavevectors": 2, "frequency_cm-1": 17, "speed_km_per_s": 3.6, "lifetime_ps": 25, "percent_of_heat": 2.2}, {"branch": 1, "at": "q = (1/9, 0, 1/9)", "equivalent_wavevectors": 8, "frequency_cm-1": 16, "speed_km_per_s": 2.3, "lifetime_ps": 16, "percent_of_heat": 2.0}, {"branch": 2, "at": "q = (1/9, 1/9, 0)", "equivalent_wavevectors": 4, "frequency_cm-1": 19, "speed_km_per_s": 2.5, "lifetime_ps": 24, "percent_of_heat": 1.9}, {"branch": 2, "at": "q = (1/9, 0, 1/9)", "equivalent_wavevectors": 8, "frequency_cm-1": 18, "speed_km_per_s": 2.5, "lifetime_ps": 12, "percent_of_heat": 1.8}, {"branch": 3, "at": "q = (1/9, 1/9, 0)", "equivalent_wavevectors": 4, "frequency_cm-1": 36, "speed_km_per_s": 4.8, "lifetime_ps": 6.2, "percent_of_heat": 1.8}], "heat_capacity_weighted_anharmonic_linewidth_percent_of_frequency": 6.0, "cubic_forces_at_classical_thermal_displacements_percent_of_harmonic": 27, "four_phonon_percent_of_heat_carrying_phonons_scattering": 22, "tunnelling_percent_of_conductivity": 20}, "structure": {"cell": {"a": 7.202, "c": 7.881}, "sites": [["Ba", "4a", 0, 0, 0], ["Ge", "4b", 0, 0, 0.5], ["P", "8d", 0.3458, 0.25, 0.125]], "relaxed_in": "r²SCAN+rVV10", "starting_structure": "a calculated one from the Alexandria database"}, "ground_state": {"method": "r²SCAN+rVV10", "program": "dft", "energy_above_hull_meV_per_atom": 59, "magnetic_order": "none"}, "notes_on_the_results": {"notes": ["The conductivity would be 24% higher without four-phonon scattering, and unchanged in the relaxation-time approximation.", "Our own correction for the longest sound waves, which phono3py's mesh samples poorly, gives 11% of the conductivity.", "The grains' walls are taken to scatter every phonon. The conductivity in grains includes 0.18 W/(m K) of tunnelling, which was calculated again with the walls' scattering added to the modes' widths. The values by axis within one grain include tunnelling.", "Tunnelling isn't calculated again for the mean values without four-phonon scattering and with one isotope of each element, but is held at 0.18 W/(m K).", "By the fitted force constants, the lowest optical mode at Γ is 71 cm⁻¹, moving the atoms mostly along c, with 99% of its kinetic energy on Ba; and the lowest mode of the waves that double the cell, at the zone-boundary point q = (0, 0, 1), is 30 cm⁻¹, with 57% of its kinetic energy on Ba and 34% on P. Under 40 cm⁻¹ the fit can be off by tens of cm⁻¹, and can hide a weak instability. A mode can be low because its atoms are heavy, so these shares needn't show which atom is held most loosely.", "At 600 K its phonons are strongly damped. Heat then also shifts their frequencies, which is left out, and can change the value by a third or more.", "A separate calculation of its harmonic spectrum, by frozen waves, found no imaginary mode at its own wavevectors.", "The remaining notes are on the crystal's structure and ground state.", "At its size, the gap in r²SCAN+rVV10 is typically 20 to 40% too narrow, by our tests, and can be under half the real one."]}, "run_times": {"this_property": ["Drawing of randomly displaced supercells: 2 s on 4 vCPUs (AMD EPYC).", "r²SCAN+rVV10 single point, 110 runs: from 5 s (40 atoms, 2×2×2 k-mesh) to 26 s (24 atoms, 36 k-points) on 16 vCPUs, summing to 21 min.", "r²SCAN+rVV10 single point, 34 runs (24 atoms): from 16 s (9 k-points) to 28 s (12 k-points) on 4 vCPUs (Intel Xeon), summing to 12 min.", "r²SCAN DFPT permittivity and Born charges with their ground state (8 atoms, 5×5×5 k-mesh, further k-points of its own for the field's response): 41 s on 16 vCPUs (Intel Xeon).", "phono3py and FourPhonon, phonon Boltzmann transport with three-phonon scattering and randomly sampled four-phonon processes, after a fit of force constants to given forces (8 atoms, 1,458 three-phonon q-points): 3.9 min on 16 vCPUs (AMD EPYC).", "Together these used 7.6 vCPU-hours."]}}